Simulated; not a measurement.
{"formula": "Na2Au2P2S6", "space_group": "C2", "property": "relaxed structure and formation energy", "method": {"name": "r²SCAN", "program": "dft", "known_error": "On compounds other than oxides and halides in our tests, it missed measured formation enthalpies by 0.06 eV per atom and volumes by 1.6% on average. Its competing phases and elements may have used any of our builds. Put on one zero, their energies agreed within 0.13 meV per atom in nine of ten, but about one magnetic run in fifty ended in another state."}, "notes": ["A learned potential took the relaxation's first steps, and DFT finished it. No distortion of lower symmetry was looked for, except any that an order of spins or orbitals brings, so the crystal may be unstable against one.", "The values with spin–orbit coupling rest on a further run, with no atom moved. All the others leave it out.", "The hull is built from a list of measured and predicted phases of these elements, in the same method. Most of those were relaxed by a learned potential and then loosely by DFT, which in a few left the potential's cell as it was.", "In our tests the cohesive energies of 22 transition metals missed by 0.4 eV per atom on average, and a compound carries its elements' errors in proportion.", "A label such as Au1 counts that element's sites, in the structure's order.", "The formation energy is relative to bcc Na, fcc Au, black P (measured enthalpies usually start from red P or else from white P, which lies higher) and orthorhombic S₈.", "The gap in r²SCAN is typically 20 to 30% too narrow, by our tests.", "With spin–orbit coupling a gap in r²SCAN is usually too narrow, so it needn't be nearer the real one than the gap without."], "structure": {"cell": {"a": 12.328, "b": 6.536, "c": 7.884, "beta": 120.83}, "sites": [["Na", "4c", 0.2111, 0, 0.7415], ["Au", "2a", 0, 0.2126, 0], ["Au", "2a", 0, 0.7342, 0], ["P", "4c", 0.0257, 0.4979, 0.6598], ["S", "4c", 0.0222, 0.2027, 0.3097], ["S", "4c", 0.1001, 0.709, 0.3404], ["S", "4c", 0.208, 0.5635, 0.8307]], "relaxed_in": "r²SCAN", "before_relaxation": {"source": "a guess, made by putting other elements into another crystal's structure, and relaxing or resizing it with learned potentials", "space_group": "P1", "cell": {"a": 6.547, "b": 6.954, "c": 7.866, "alpha": 115.36, "beta": 90.63, "gamma": 117.94}, "sites": [["Na", "1a", 0, 0, 0], ["Na", "1a", 0.4169, 0.8441, 0.5074], ["Au", "1a", 0.479, 0.4226, 0.7547], ["Au", "1a", 0.9975, 0.4268, 0.7616], ["P", "1a", 0.6908, 0.3768, 0.0998], ["P", "1a", 0.7367, 0.4731, 0.4158], ["S", "1a", 0.0349, 0.4739, 0.0721], ["S", "1a", 0.4, 0.226, 0.4178], ["S", "1a", 0.4497, 0.0151, 0.933], ["S", "1a", 0.6025, 0.6227, 0.0915], ["S", "1a", 0.8555, 0.8344, 0.579], ["S", "1a", 0.983, 0.3773, 0.4512]]}}, "values": {"formation_energy_eV_per_atom": -0.595, "energy_above_hull_meV_per_atom": 4, "cohesive_energy_eV_per_atom": 3.39, "band_gap_eV": 2.16, "gap_is_direct": false, "least_direct_gap_eV": 2.26, "density_g_per_cm3": 4.23, "volume_Å3_per_atom": 22.73, "magnetic_order": "none", "formation_energy_with_spin_orbit_eV_per_atom": -0.589, "band_gap_with_spin_orbit_eV": 2.02, "least_direct_gap_with_spin_orbit_eV": 2.09, "dimensions_of_bonding": 3, "is_polar": true, "nearest_neighbours_Å": {"P–S": 1.99, "Au–S": 2.31, "Na–S": 2.94}, "neighbours": {"Na": "6 S at 2.94 to 3.32 Å [1 more S at 3.75 Å]", "Au1": "4 S (2 at 2.31 and 2 at 3.28 Å, the nearest two 177° apart) and 1 Au at 3.13 Å [AuS₄, with angles of 86, 93, 145 and 177°]", "Au2": "2 S at 2.31 Å (172° apart)", "P": "3 S (1 at 1.99 and 2 at 2.07 Å) and 1 P at 2.26 Å", "S1 and S2": "1 P at 2.07 Å, 1 Au at 2.31 Å (P–S–Au 95 to 102°) and 2 Na at 3.00 to 3.32 Å", "S3": "1 P at 1.99 Å, 2 Na at 2.94 and 3.02 Å and 1 Au at 3.28 Å"}, "shortest_distances_of_other_pairs_Å": {"Au–P": 3.25, "Na–Au": 3.43}, "lowest_mixture_of_other_formulas": [{"formula": "NaAu5P2S8", "space_group": "P2_1/c", "share_of_atoms": 0.51, "formation_energy_eV_per_atom": -0.336, "structure_is_by_analogy": true}, {"formula": "Na4P2S6", "space_group": "C2/m", "share_of_atoms": 0.404, "formation_energy_eV_per_atom": -1.012, "structure_is_from": "the Materials Project"}, {"formula": "P4S7", "space_group": "P2_1/c", "share_of_atoms": 0.067, "formation_energy_eV_per_atom": -0.229, "structure_is_from": "the Materials Project"}, {"formula": "Au2P3", "space_group": "C2/m", "share_of_atoms": 0.018, "formation_energy_eV_per_atom": -0.166, "structure_is_from": "the Materials Project"}], "energy_above_that_mixture_meV_per_atom": 4}, "notes_on_the_results": {"notes": ["The crystal's relaxation began in space group P1 with 12 atoms in the primitive cell, and ended within 0.03 Å of the higher symmetry of space group C2.", "Through its 6 S, Na shares edges with 1 Na and 1 Au, and corners with 4 Na (Na–S–Na 111 to 118°), 4 Au and 6 P. Through its 4 S, Au1 shares edges with 2 Na, and corners with 4 Na and 4 P. Through its 2 S, Au2 shares corners with 4 Na and 2 P. Through its 3 S, P shares corners with 6 Na and 3 Au.", "Another structure of this formula, one built by analogy with a form of KAuPS₃, in space group P1, is level with the crystal, and has nearly the same volume.", "No moments survive from a start with parallel spins.", "The band gap is indirect, from a point near k = (0.87, 0, −0.19) to a point near k = (0.55, 0, −0.6). At their nearest, the two edges' k-points lie 0.30 Å⁻¹ apart. The least direct gap lies at a point near k = (0.77, 0.01, −0.6). Here k is in the reciprocal axes of the conventional cell."]}, "run_times": {"relaxation_and_ground_state": ["The learned potential PET-MAD, first guess at the structure, which DFT may not use (12 atoms): 22 s on 4 vCPUs (AMD EPYC).", "r²SCAN single point (12 atoms, 48 k-points, spin-polarised): 8 s on 16 vCPUs (AMD EPYC).", "r²SCAN single point (12 atoms, 3×3×3 k-mesh): 14 s on 4 vCPUs (Intel Xeon).", "r²SCAN relaxation, 2 runs (12 atoms): 24 s (168 k-points, 2 steps) and 33 s (48 k-points, 12 steps) on 16 vCPUs (Intel Xeon).", "r²SCAN single point with band energies, 3 runs (12 atoms, 48 k-points): from 18 s (bands at 68 k-points) to 19 s (bands at 156 k-points) on 16 vCPUs (Intel Xeon), summing to 55 s.", "r²SCAN+SOC single point with band energies, 2 runs (12 atoms, 3×3×3 k-mesh): 27 s (with a search for the band edges over many further k-points) and 31 s (bands at 13 k-points) on 16 vCPUs (Intel Xeon).", "Together these used 50 vCPU-minutes."]}}